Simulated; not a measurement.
{"title": "The residual resistivity of Al3Lu (L12) with vacancies on sites of Lu, 5.8 for each 100 of all its sites, which is 23% of its Lu sites", "composition, at.%": {"Lu": 20.4, "Al": 79.6}, "the perfect crystal": "Al3Lu (L12), Pm-3m (221)", "series": ["The residual resistivity of Al3Lu (L12) with vacancies on sites of Lu", "The residual resistivity of Al3Lu (L12) with defects, about 6 for each 100 of all the crystal's sites", "The residual resistivity of aluminides with vacancies on sites of the other element, about 6 for each 100 of all the crystal's sites"], "method": "The Kubo–Greenwood formula, summed by our own script on the levels and velocities of plane-wave PAW DFT in VASP 6.6.1, in r²SCAN, PBEsol and LDA, all on structures that PBEsol relaxed at 400 eV on 2×2×2 k-points. Each method has one self-consistent run on each cell, on 8 other inequivalent k-points, at 400 eV, with a Gaussian smearing of 0.1 eV and the PBE PAW datasets Al and Lu_3. The runs have no spin, and no moments were tried. A periodic cell conducts perfectly by itself, so each one's conductivity, as a mean over directions, was summed with an added scattering rate η of 0.1 to 0.5 eV (a Lorentzian's half width), and fitted to 1/(ρ + aη) + cη. The result is the cells' mean ρ, and the extrapolation is our own. The atoms are at rest, so it leaves out phonons, as well as grain boundaries, surfaces, spin–orbit coupling and localisation beyond the cell.", "structures found by": "Three supercells of different shapes each had 52 Lu and 156 Al sites. In each, 12 random Lu atoms were taken out. Each cell was shaken and relaxed on the learned potential PET-MAD, and PBEsol then relaxed its atoms and its cell. The disorder is frozen in, and wasn't annealed. We didn't calculate whether the crystal would hold so much, or would hold it in this form, so a real film may instead have other defects, clusters or a second phase.", "our tests": "We compared about 680 of our results with about 3 defects for each 100 sites, in PBEsol, with the dilute limit by another method and program, which they needn't match exactly. In hosts with ample carriers, about 530 defects with no spin gave a median of 0.99 times that limit, with four fifths between 0.78 and 1.22 times, and all between 0.3 and 2.5. Another 70 weak scatterers, whose limit is under 5 µΩ·cm, gave 0.8 to 2.3 times, and 34 that were run with spin 0.2 to 1.9. In semimetals and other hosts with few carriers, 46 gave 0.1 to 3.3 times. That leaves out the cases that we call unresolved and ten whose guests lay in another place, and no larger amount was compared. The functionals share these errors, so their spread is no bound on them.", "lab check": "This method narrowly passed its lab check on crystals. r²SCAN (or PBEsol, for three with moments) was off by a factor of 1.32 on average, where our limit for passing is 1.35, against the measured residual resistivities of 21 crystals with 2 to 26% of vacancies or solutes. It gave 0.6 to 1.3 times the measured value, but 3.5 times for one nitride whose perfect crystal is unstable. It put in the right order all ten pairs that differ only in amount, and whose measured values differ by over 20%. None had interstitials or exchanged atoms, and none was of NiAl, TiN, Ru, Mo, Rh or Ir.", "results": {"r²SCAN": {"the residual resistivity, in µΩ·cm": 52.2, "the same from each cell alone, µΩ·cm": [46.8, 58.0, 51.8], "the same from η of 0.2 to 0.6 eV, µΩ·cm": 57.9, "the same for the perfect crystal, which should give zero, µΩ·cm": 0.4, "states at the Fermi level, per eV and atom": 0.28, "the perfect crystal's states there": 0.29}, "PBEsol": {"the residual resistivity, in µΩ·cm": 53.8, "the same from each cell alone, µΩ·cm": [48.4, 59.0, 54.1], "the same from η of 0.2 to 0.6 eV, µΩ·cm": 59.6, "the same for the perfect crystal, which should give zero, µΩ·cm": 0.9, "states at the Fermi level, per eV and atom": 0.3, "the perfect crystal's states there": 0.34}, "LDA": {"the residual resistivity, in µΩ·cm": 55.1, "the same from each cell alone, µΩ·cm": [49.6, 60.9, 54.9], "the same from η of 0.2 to 0.6 eV, µΩ·cm": 60.9, "the same for the perfect crystal, which should give zero, µΩ·cm": 1.0, "states at the Fermi level, per eV and atom": 0.3, "the perfect crystal's states there": 0.34}}, "the methods' range, as % of their mean": 5, "the resistivity over the number of defects for each 100 of all the sites, µΩ·cm": {"r²SCAN": 9.0, "PBEsol": 9.3, "LDA": 9.6}, "each element's rough share of the states at the Fermi level within the atoms' spheres, in r²SCAN, %": {"Lu": 60, "Al": 40}, "the relaxed cells, in PBEsol": {"density, g/cm³": 5.12, "the perfect crystal's density, g/cm³": 5.88, "swelling over the perfect crystal with as many sites, % by volume (unsure by 0.5 points or more)": -3.3, "the largest principal strain of any cell against the perfect crystal, at equal volumes, % (unsure by up to 2 points)": 0.3, "rms move of the atoms from their sites, Å": 0.1, "shortest and typical distance from an atom of the first element to the nearest of the second, Å": {"Lu–Lu": [4.0, 4.07], "Lu–Al": [2.84, 2.89], "Al–Al": [2.71, 2.82]}}, "the first cell": {"vectors, Å": [[0.003, -12.357, -8.232], [-0.013, -8.242, 12.354], [-16.494, -0.005, 0.013]], "atoms, Å": [["Al", -12.34, -14.43, 2.09], ["Al", -10.18, -14.52, 0.05], ["Al", -10.2, -16.49, 2.07], ["Al", -12.33, -14.44, 6.2], ["Al", -10.19, -14.54, 4.13], ["Al", -10.17, -16.47, 6.19], ["Al", -12.35, -10.21, -1.97], ["Al", -10.19, -10.18, -4.14], ["Al", -10.27, -12.35, -2.03], ["Al", -12.36, -10.22, 2.03], ["Al", -10.35, -10.21, 0.01], ["Al", -10.29, -12.34, 2.08], ["Al", -12.38, -10.19, 6.33], ["Al", -10.23, -10.18, 4.16], ["Al", -10.17, -12.39, 6.33], ["Al", -12.42, -10.19, 10.16], ["Al", -10.3, -10.29, 8.25], ["Al", -10.18, -4.18, -2.19], ["Al", -12.35, -6.28, -1.97], ["Al", -10.15, -6.24, -4.12], ["Al", -10.27, -8.22, -2.07], ["Al", -12.37, -6.26, 1.98], ["Al", -10.36, -6.29, -0.01], ["Al", -10.32, -8.24, 2.07], ["Al", -12.38, -6.31, 6.33], ["Al", -10.23, -6.29, 4.15], ["Al", -10.29, -8.24, 6.24], ["Al", -12.38, -18.65, 1.94], ["Al", -10.25, -6.15, 8.28], ["Al", -10.37, -8.22, 10.19], ["Al", -12.37, -2.09, 2.04], ["Al", -10.3, -2.05, -0.05], ["Al", -10.33, -4.16, 2.05], ["Al", -12.34, -14.44, -2.04], ["Al", -10.3, -14.43, -4.1], ["Al", -10.22, -16.5, -1.96], ["Al", -12.34, -10.29, -6.18], ["Al", -10.19, -18.41, 4.11], ["Al", -10.27, -12.33, -6.18], ["Al", -8.23, -14.56, 2.11], ["Al", -6.3, -14.54, 0.06], ["Al", -6.21, -16.45, 2.16], ["Al", -8.24, -14.49, 6.19], ["Al", -6.25, -14.51, 4.14], ["Al", -6.25, -16.43, 6.15], ["Al", -8.23, -10.24, -2.12], ["Al", -6.19, -10.26, -4.15], ["Al", -6.14, -12.36, -2.12], ["Al", -8.25, -10.22, 2.16], ["Al", -6.18, -10.31, 0.02], ["Al", -6.11, -12.42, 2.23], ["Al", -8.26, -10.3, 6.2], ["Al", -6.21, -10.33, 4.14], ["Al", -6.22, -12.43, 6.14], ["Al", -8.25, -10.36, 10.22], ["Al", -6.27, -10.39, 8.21], ["Al", -6.29, -4.16, -2.18], ["Al", -8.25, -6.21, -2.16], ["Al", -6.36, -14.44, 8.18], ["Al", -6.28, -8.22, -2.18], ["Al", -8.26, -6.28, 2.13], ["Al", -6.21, -6.19, -0.02], ["Al", -6.24, -8.25, 2.15], ["Al", -8.25, -6.19, 6.2], ["Al", -6.28, -6.25, 4.13], ["Al", -6.29, -8.26, 6.11], ["Al", -8.23, -18.37, 2.1], ["Al", -6.3, -6.04, 8.29], ["Al", -6.2, -8.21, 10.31], ["Al", -8.24, -2.04, 2.06], ["Al", -6.19, -2.05, -0.01], ["Al", -6.19, -4.12, 2.07], ["Al", -8.23, -14.48, -1.97], ["Al", -6.12, -14.34, -4.1], ["Al", -6.27, -16.46, -1.98], ["Al", -8.2, -10.15, -6.2], ["Al", -6.23, -18.37, 4.15], ["Al", -6.09, -12.32, -6.09], ["Al", -4.16, -14.46, 2.25], ["Al", -2.11, -14.4, 0.03], ["Al", -2.17, -16.46, 2.16], ["Al", -4.19, -14.44, 5.98], ["Al", -2.15, -14.43, 4.12], ["Al", -2.19, -16.45, 6.07], ["Al", -4.14, -10.36, -2.13], ["Al", -2.17, -10.36, -4.12], ["Al", -2.15, -12.36, -2.11], ["Al", -4.14, -10.37, 2.16], ["Al", -2.12, -10.33, 0.01], ["Al", -2.18, -12.39, 2.18], ["Al", -4.15, -10.38, 6.1], ["Al", -2.13, -10.35, 4.14], ["Al", -2.19, -12.38, 6.07], ["Al", -4.13, -10.31, 10.27], ["Al", -2.02, -10.25, 8.22], ["Al", -2.0, -4.11, -2.01], ["Al", -4.14, -6.17, -2.08], ["Al", -2.1, -14.41, 8.2], ["Al", -2.08, -8.25, -2.06], ["Al", -4.13, -6.18, 2.05], ["Al", -2.02, -6.11, 0.0], ["Al", -2.09, -8.25, 2.06], ["Al", -4.15, -6.18, 6.21], ["Al", -2.05, -6.18, 4.13], ["Al", -2.01, -8.25, 6.26], ["Al", -4.16, -18.43, 2.16], ["Al", -2.04, -6.24, 8.25], ["Al", -2.01, -8.24, 10.22], ["Al", -4.12, -1.99, 2.12], ["Al", -1.99, -2.12, 0.0], ["Al", -2.01, -4.11, 2.0], ["Al", -4.15, -14.36, -2.1], ["Al", -2.13, -14.36, -4.13], ["Al", -2.07, -4.12, 6.18], ["Al", -4.16, -10.24, -6.2], ["Al", -2.17, -18.48, 4.12], ["Al", -2.17, -12.36, -6.11], ["Al", -0.02, -14.41, 2.1], ["Al", -14.43, -14.42, 0.02], ["Al", -14.43, -16.5, 2.04], ["Al", -0.02, -14.43, 6.15], ["Al", -14.42, -14.41, 4.14], ["Al", -14.44, -16.49, 6.19], ["Al", -0.02, -10.31, -2.06], ["Al", -14.43, -10.29, -4.1], ["Al", -14.42, -12.35, -2.03], ["Al", -0.01, -10.3, 2.07], ["Al", -14.37, -10.25, 0.02], ["Al", -14.4, -12.35, 2.08], ["Al", -16.49, -10.2, 6.3], ["Al", -14.41, -10.27, 4.16], ["Al", -14.42, -12.35, 6.23], ["Al", -16.49, -10.28, 10.27], ["Al", -14.46, -10.22, 8.26], ["Al", -14.51, -4.11, -1.98], ["Al", -0.01, -6.11, -1.97], ["Al", -14.43, -6.19, -4.08], ["Al", -14.38, -8.25, -1.96], ["Al", -16.49, -6.11, 1.98], ["Al", -14.43, -6.18, 0.01], ["Al", -14.37, -8.24, 2.0], ["Al", -16.48, -6.29, 6.29], ["Al", -14.44, -6.21, 4.13], ["Al", -14.45, -8.25, 6.32], ["Al", -16.5, -18.65, 1.97], ["Al", -14.45, -6.29, 8.25], ["Al", -14.47, -8.26, 10.19], ["Al", -0.01, -2.15, 1.97], ["Al", -14.51, -2.13, -0.02], ["Al", -14.47, -4.13, 1.98], ["Al", -0.01, -14.41, -2.07], ["Al", -14.42, -14.45, -4.12], ["Al", -14.43, -4.16, 6.21], ["Al", -0.04, -10.3, -6.18], ["Al", -14.44, -18.59, 4.1], ["Al", -14.43, -12.38, -6.19], ["Lu", -12.36, -16.48, 0.01], ["Lu", -12.39, -16.5, 4.11], ["Lu", -12.34, -12.36, -4.11], ["Lu", -12.33, -12.37, 0.02], ["Lu", -12.31, -12.35, 4.18], ["Lu", -12.36, -12.4, 8.25], ["Lu", -12.38, -8.24, -4.1], ["Lu", -12.38, -8.22, 4.16], ["Lu", -12.33, -4.11, -0.06], ["Lu", -12.36, -4.17, 4.15], ["Lu", -12.34, -8.23, 12.34], ["Lu", -8.25, -12.35, -4.12], ["Lu", -8.21, -12.36, 0.05], ["Lu", -8.31, -12.33, 4.12], ["Lu", -8.21, -8.27, 0.01], ["Lu", -8.2, -8.22, 8.28], ["Lu", -8.26, -4.11, 0.01], ["Lu", -8.27, -4.13, 4.1], ["Lu", -8.25, -20.59, 4.12], ["Lu", -4.13, -16.48, -0.01], ["Lu", -4.19, -12.39, 0.04], ["Lu", -4.16, -12.38, 8.2], ["Lu", -4.12, -8.19, -4.11], ["Lu", -4.15, -8.24, -0.02], ["Lu", -4.13, -8.22, 4.15], ["Lu", -4.18, -8.24, 8.26], ["Lu", -4.15, -4.12, -0.02], ["Lu", -4.13, -4.14, 4.14], ["Lu", -4.16, -8.24, 12.33], ["Lu", -0.04, -16.44, 0.02], ["Lu", -16.48, -16.53, 4.11], ["Lu", -16.49, -12.36, -4.12], ["Lu", -0.02, -12.37, 0.03], ["Lu", -16.46, -12.32, 4.16], ["Lu", -0.03, -12.4, 8.21], ["Lu", -0.03, -8.23, -4.13], ["Lu", -0.04, -8.28, 0.01], ["Lu", -0.01, -8.24, 4.1], ["Lu", -16.48, -4.16, 4.14], ["Lu", -0.02, -12.35, -8.22]]}, "run_times": ["relaxations with the learned potential PET-MAD, and not DFT, 4 runs (196 to 208 atoms): 25 to 39 s each on 4 vCPUs (AMD EPYC, Intel Xeon).", "PBEsol relaxation, in VASP, 4 runs (196 to 208 atoms): 726 to 2,198 s each on 32 vCPUs (AMD EPYC, Intel Xeon).", "r²SCAN single point with optical matrix elements, in VASP, 6 runs (196 to 208 atoms): 1,879 to 4,263 s each on 32 vCPUs (AMD EPYC).", "PBEsol single point with optical matrix elements, in VASP, 6 runs (196 to 208 atoms): 927 to 1,910 s each on 32 vCPUs (AMD EPYC, Intel Xeon).", "LDA single point with optical matrix elements, in VASP, 6 runs (196 to 208 atoms): 981 to 1,952 s each on 32 vCPUs (AMD EPYC, Intel Xeon)."]}